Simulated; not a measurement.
{"formula": "Rb2GaNpS5", "space_group": "Cmc2_1", "property": "a calculation that gave no result", "of": {"calculation": "a calculation of field gradients", "settings": {"element": "Ga", "spin_orbit": false}}, "method": {"name": "a calculation of field gradients, for the crystal as relaxed in r²SCAN+rVV10", "program": "dft"}, "notes": ["The remaining notes are on the crystal's structure and ground state.", "A partly filled 5f shell has several states in r²SCAN, and a calculation can end in one that is up to 0.1 eV per atom above the lowest, with another gap and another ranking of the magnetic orders.", "The ground state's moments on neptunium are the spins alone, without the orbital moments that spin–orbit coupling brings. The real moments on neptunium, and their order, may be quite different, or they may vanish.", "r²SCAN puts the filled 5f levels of neptunium too high and the empty ones too low, so the real gap may be much wider than r²SCAN's.", "The ground state's band edges weren't searched for again with spin–orbit coupling, so its gap with that may be too wide. The ground state's two gaps alone don't show whether spin–orbit coupling has inverted the bands.", "r²SCAN+rVV10 can choose the wrong magnetic order, or give one to a crystal that really has none."], "caution": "The crystal's structure or ground state is in some doubt; see the notes after the results.", "structure": {"cell": {"a": 3.982, "b": 18.385, "c": 13.964}, "sites": [["Rb", "4a", 0, 0.1163, 0], ["Rb", "4a", 0, 0.1334, 0.3618], ["Ga", "4a", 0, 0.4384, 0.2667], ["Np", "4a", 0, 0.1986, 0.6612], ["S", "4a", 0, 0.0527, 0.6667], ["S", "4a", 0, 0.3013, 0.0389], ["S", "4a", 0, 0.3124, 0.294], ["S", "4a", 0, 0.3295, 0.6776], ["S", "4a", 0, 0.4999, 0.3962]], "relaxed_in": "r²SCAN+rVV10", "starting_structure": "a calculated one from the Alexandria database"}, "ground_state": {"method": "r²SCAN+rVV10", "program": "dft", "energy_above_hull_meV_per_atom": 154, "magnetic_order": "antiferromagnetic", "kind_of_order_is_decided_in_this_method": false}, "notes_on_the_results": {"notes": ["The electrons settled in another state when they were calculated again.", "The remaining notes are on the crystal's structure and ground state.", "The magnetic order is undecided, since the lowest states are too close to rank with confidence."]}, "run_times": {"this_calculation": ["r²SCAN+rVV10 single point with electric field gradients, 3 runs (36 atoms, 40 k-points, spin-polarised): 2.9 to 3.0 min each on 16 vCPUs (Intel Xeon), summing to 8.9 min."]}}